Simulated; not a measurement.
{"formula": "Tl3MnO6", "space_group": "R-3", "property": "orbital make-up of the electronic states", "method": {"name": "r²SCAN, with Löwdin's projections of the states", "program": "our DFT code", "known_error": "In our tests on 61 crystals, our DFT code and VASP agreed within 0.05 eV on a centre and 1 point on a share nine times in ten, but another choice of orbitals often changes a share by 10 to 60% of itself, and typically moves a centre by 0.1 eV, or by 0.3 for an early metal's d and 0.7 for a metal's p."}, "notes": ["Our DFT code projects the states on free atoms' orbitals, made orthogonal by Löwdin's method, and our own script averages over energy, so counts and shares are approximate.", "A shell's centre is the mean energy of the middle 80% of its filled states, over all its element's atoms, and its marks are the means around their 10% and 90% points. Its count includes its share of the bonds, so a formally empty shell has one too.", "What a shell has below the lowest energy that is counted, as in the 2s bands of N, O and F, is left out, so its count can be short.", "Energies are from the Fermi level, and states are counted down to −12 eV, or −17 for Tl 6s. A shell may have gaps between its marks, so its centre is a mean and needn't be a level. Weight in a distant band can pull a mark far out, and the centre too.", "Densities of states are of both spins, and are converged to about 5%, except beside narrow peaks and in dips. Those at the Fermi level are averaged over about 0.1 eV, so beside a steep edge they take in its tail.", "The rest of the states lies in shells that aren't named, such as most elements' outer s, or in no orbital, as between the atoms. Most metals' empty p shells aren't projected on, so their neighbours' counts and shares take in part of that weight.", "These states are calculated without spin–orbit coupling, which would split Tl 6p.", "The remaining notes are on the crystal's structure and ground state.", "Without a U, r²SCAN can turn an insulating oxide or halide with moments into a metal.", "r²SCAN can give a metal moments that are too large, or that the real one lacks, and can choose the wrong order."], "structure": {"cell": {"a": 9.23, "c": 11.075}, "sites": [["Tl", "18f", 0.0403, 0.2643, 0.2098], ["Mn", "3a", 0, 0, 0], ["Mn", "3b", 0, 0, 0.5], ["O", "18f", 0.0248, 0.1836, 0.8888], ["O", "18f", 0.0327, 0.1897, 0.4068]], "relaxed_in": "r²SCAN", "starting_structure": "a calculated one from the Alexandria database"}, "values": {"filled_shells": {"Tl 6s": {"electrons_per_atom": 0.9, "centre_eV": -6.76, "lower_mark_eV": -7.6, "upper_mark_eV": -2.7}, "Tl 6p": {"electrons_per_atom": 0.7, "centre_eV": -4.72, "lower_mark_eV": -7.3, "upper_mark_eV": -2.7}, "Mn 3d": {"electrons_per_atom": 4.9, "centre_eV": -4.07, "lower_mark_eV": -6.4, "upper_mark_eV": -1.7}, "O 2p": {"electrons_per_atom": 4.9, "centre_eV": -4.11, "lower_mark_eV": -7.1, "upper_mark_eV": -2.2}}, "states_at_the_fermi_level_per_eV_per_atom": 0.18, "mean_states_per_eV_per_atom_in_ranges_from_the_fermi_level": {"−1.5 to 0 eV": 0.067, "−0.3 to 0 eV": 0.21, "0 to 0.3 eV": 0.14, "0 to 1.5 eV": 0.3}, "shares_at_the_fermi_level_percent": {"O 2p": 37, "Mn 3d": 35, "Tl 6s": 15, "Tl 6p": 5, "the rest": 8}, "states_at_the_fermi_level_per_eV_per_atom_of_its_element": {"Tl 6s": 0.085, "Tl 6p": 0.026, "Mn 3d": 0.62, "O 2p": 0.11}}, "ground_state": {"method": "r²SCAN", "program": "our DFT code", "energy_above_hull_meV_per_atom": 67, "magnetic_order": "ferrimagnetic"}, "notes_on_the_results": {"notes": ["Within 1.5 eV of the Fermi level the density of states, per eV and atom and averaged over about 0.1 eV, is highest (0.45) at +0.90 eV. Unaveraged, it is under 0.002, as in a gap or a very light band, from about −1.93 to −1.23 eV."]}, "run_times": {"this_property": ["Our DFT code, r²SCAN single point with density of states (20 atoms, 6×6×6 k-mesh, 10×10×10 k-mesh for the density of states, spin-polarised): 37 s on 16 vCPUs (AMD EPYC)."]}}